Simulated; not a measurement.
{"formula": "AgNb(AsO4)2", "space_group": "P-3m1", "property": "electronic permittivity and Born charges", "method": {"name": "HSE06 perturbation theory, with the ions held, on the structure from r²SCAN", "program": "dft", "known_error": "In our tests of HSE06 on 19 crystals without moments, the electronic permittivity was typically 2% from the measured one, and at worst 35% too low."}, "notes": ["The indices and the reflectance, at normal incidence, hold well below the gap and above the vibrations, and the polarisability is by Clausius and Mossotti's relation. A single permittivity is a mean over directions, and the single index and the reflectance follow from the mean electronic permittivity. The principal indices are listed lowest first, and the birefringence is their spread.", "Tensors have x along a and y in the plane of a and b, and a Born tensor is that of the atom at its site's listed position, with a row for each direction of the field. An element's sites are numbered in the structure's order.", "The remaining notes are on the crystal's structure and ground state.", "r²SCAN puts Cu's and Ag's filled d levels too high, so such a compound's gap is typically 0.8 to 1.5 eV too narrow, and can close."], "caution": "Some of these results are doubtful; see the notes after them.", "values": {"electronic_permittivity": 3.72, "refractive_index": 1.93, "principal_refractive_indices": [1.919, 1.933, 1.933], "birefringence": 0.014, "reflectance_below_the_gap": 0.1, "electronic_polarisability_Å3_per_formula_unit": 18.9, "electronic_permittivity_tensor": [[3.74, 0, 0], [0, 3.74, 0], [0, 0, 3.68]], "born_charges_e": [{"site": "Ag", "mean": 1.43, "tensor": [[1.33, 0, 0], [0, 1.33, 0], [0, 0, 1.63]]}, {"site": "Nb", "mean": 7.65, "tensor": [[7.7, 0, 0], [0, 7.7, 0], [0, 0, 7.54]]}, {"site": "As", "mean": 4.74, "tensor": [[5.12, 0, 0], [0, 5.12, 0], [0, 0, 3.97]]}, {"site": "O1", "mean": -1.55, "tensor": [[-1.48, 0, 0], [0, -1.48, 0], [0, 0, -1.69]]}, {"site": "O2", "mean": -2.58, "tensor": [[-3.52, 1.4, 1.64], [1.4, -1.91, -0.94], [1.15, -0.66, -2.29]]}]}, "structure": {"cell": {"a": 5.413, "c": 6.581}, "sites": [["Ag", "1a", 0, 0, 0], ["Nb", "1b", 0, 0, 0.5], ["As", "2d", "1/3", "2/3", 0.2162], ["O", "2d", "1/3", "2/3", 0.9692], ["O", "6i", 0.1675, 0.8325, 0.3223]], "relaxed_in": "r²SCAN", "starting_structure": "a calculated one from the Alexandria database"}, "ground_state": {"method": "r²SCAN", "program": "dft", "energy_above_hull_meV_per_atom": 74, "magnetic_order": "none"}, "notes_on_the_results": {"notes": ["The structure's stability wasn't tested in HSE06. In r²SCAN a vibration at Γ is imaginary, at 56i cm⁻¹."]}, "run_times": {"this_property": ["HSE06 single point (12 atoms, 36 k-points): 13 s on 16 vCPUs (Intel Xeon).", "HSE06 DFPT permittivity and Born charges with their ground state (12 atoms, 36 k-points, further k-points of its own for the field's response): 76 s on 16 vCPUs (Intel Xeon).", "Together these used 24 vCPU-minutes."]}}